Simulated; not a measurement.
{"formula": "HfMnSi", "space_group": "I4/mmm", "property": "altermagnetism and spin splitting", "method": {"name": "r²SCAN", "program": "dft", "known_error": "Its classing of a given order agreed with a second analysis for all 137 antiferromagnets in our tests, so it is as sure as the calculated order and structure."}, "notes": ["The values leave out spin–orbit coupling.", "The remaining notes are on the crystal's structure and ground state.", "r²SCAN can give a metal moments that are too large, or that the real one lacks, and can choose the wrong order."], "caution": "The crystal's structure or ground state is in some doubt; see the notes after the results.", "structure": {"cell": {"a": 3.691, "c": 13.582}, "sites": [["Hf", "4e", 0, 0, 0.1736], ["Mn", "4c", 0, 0.5, 0], ["Si", "4e", 0, 0, 0.38]], "relaxed_in": "r²SCAN", "starting_structure": "a calculated one from the Alexandria database"}, "values": {"is_altermagnet": false, "largest_spin_moment_within_a_sphere_μB": 2.49, "best_other_order_less_best_altermagnet_meV_per_magnetic_atom": -18}, "ground_state": {"method": "r²SCAN", "program": "dft", "energy_above_hull_meV_per_atom": 61, "magnetic_order": "antiferromagnetic"}, "notes_on_the_results": {"notes": ["In the calculated order, spins are parallel out to 5.84 Å, and opposed in all of the Mn–Mn pairs at 6.79 Å and in all at 7.28 Å. The real crystal's pattern can be another.", "It isn't an altermagnet, since a translation takes one spin's atoms to the other's, which makes the two spins' bands the same at every k-point. Of the orders that were searched, the best altermagnet lies 18 meV per Mn higher.", "The remaining notes are on the crystal's structure and ground state.", "The crystal lies 61 meV per atom above another structure of this formula, one from the Materials Project in space group Pnma."]}}